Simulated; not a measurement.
{"formula": "K3HTe", "space_group": "Pm-3m", "property": "relaxed structure and formation energy", "method": {"name": "r²SCAN+rVV10", "program": "dft"}, "notes": ["A learned potential took the relaxation's first steps, and DFT finished it. No distortion of lower symmetry was looked for, except any that an order of spins or orbitals brings, so the crystal may be unstable against one.", "The values with spin–orbit coupling rest on a further run, with no atom moved. All the others leave it out.", "The hull is built from a list of measured and predicted phases of these elements, in the same method. Most of those were relaxed by a learned potential and then loosely by DFT, which in a few left the potential's cell as it was.", "The formation energy leaves out zero-point energy, which matters with so much hydrogen.", "The formation energy is relative to bcc K, H₂ molecules and trigonal Te.", "Our list of phases has no other structure of this formula, so none was compared.", "The gap in r²SCAN+rVV10 is typically 20 to 30% too narrow, by our tests.", "With spin–orbit coupling a gap in r²SCAN+rVV10 is usually too narrow, so it needn't be nearer the real one than the gap without."], "structure": {"cell": {"a": 5.291}, "sites": [["K", "3c", 0, 0.5, 0.5], ["H", "1b", 0.5, 0.5, 0.5], ["Te", "1a", 0, 0, 0]], "relaxed_in": "r²SCAN+rVV10", "before_relaxation": {"source": "a calculated one from the Alexandria database", "space_group": "Pm-3m", "cell": {"a": 5.366}, "sites": [["K", "3c", 0, 0.5, 0.5], ["H", "1b", 0.5, 0.5, 0.5], ["Te", "1a", 0, 0, 0]]}}, "values": {"formation_energy_eV_per_atom": -0.884, "energy_above_hull_meV_per_atom": 0, "cohesive_energy_eV_per_atom": 2.41, "band_gap_eV": 3.49, "gap_is_direct": false, "least_direct_gap_eV": 3.81, "density_g_per_cm3": 2.76, "volume_Å3_per_atom": 29.63, "magnetic_order": "none", "formation_energy_with_spin_orbit_eV_per_atom": -0.88, "band_gap_with_spin_orbit_eV": 3.28, "least_direct_gap_with_spin_orbit_eV": 3.6, "dimensions_of_bonding": 3, "is_polar": false, "nearest_neighbours_Å": {"K–H": 2.65, "K–Te": 3.74}, "neighbours": {"K": "2 H at 2.65 Å (180° apart), 8 K at 3.74 Å and 4 Te at 3.74 Å [KH₂Te₄ octahedron]", "H": "6 K at 2.65 Å", "Te": "12 K at 3.74 Å"}, "lowest_mixture_of_other_formulas": [{"formula": "K2Te", "space_group": "Fm-3m", "share_of_atoms": 0.6, "formation_energy_eV_per_atom": -1.205, "structure_is_from": "the Materials Project"}, {"formula": "KH", "space_group": "Fm-3m", "share_of_atoms": 0.4, "formation_energy_eV_per_atom": -0.309, "structure_is_from": "the Materials Project"}], "energy_above_that_mixture_meV_per_atom": -38}, "notes_on_the_results": {"notes": ["The relaxed crystal is itself among the listed phases, one from Alexandria.", "No moments survive from a start with parallel spins.", "The band gap is indirect, from Γ to R. The least direct gap lies at Γ."], "on_the_method": {"known_error": "On compounds with a large volume per atom in our tests, it missed measured formation enthalpies by 0.06 eV per atom and volumes by 1.7% on average. Its competing phases and elements may have used any of our builds. Put on one zero, their energies agreed within 0.13 meV per atom in nine of ten, but about one magnetic run in fifty ended in another state."}}, "run_times": {"relaxation_and_ground_state": ["The learned potential PET-MAD, first guess at the structure, which DFT may not use (5 atoms): 12 s on 4 vCPUs (Intel Xeon).", "r²SCAN+rVV10 single point, 3 runs (5 atoms): from 3 s (256 k-points) to 4 s (54 k-points) on 4 vCPUs (AMD EPYC), summing to 11 s.", "r²SCAN+rVV10 relaxation (5 atoms, 54 k-points, 4 steps): 4 s on 4 vCPUs (AMD EPYC).", "r²SCAN+rVV10 single point with band energies, 2 runs (5 atoms, 54 k-points): 3 s (bands at 11 k-points) and 4 s (bands at 36 k-points) on 4 vCPUs (AMD EPYC).", "r²SCAN+rVV10+SOC single point with band energies (5 atoms, 54 k-points, bands at 8 k-points): 5 s on 4 vCPUs (AMD EPYC).", "r²SCAN+rVV10+SOC single point with band energies (5 atoms, 54 k-points, with a search for the band edges over many further k-points): 4 s on 16 vCPUs (AMD EPYC).", "Together these used 3.7 vCPU-minutes."]}}